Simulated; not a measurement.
{"formula": "NaClO4·2H2O", "space_group": "P-1", "property": "band gap", "method": {"name": "HSE06, without phonons or spin–orbit coupling, but for the values that name the coupling", "program": "dft"}, "notes": ["Coordinates of k are in the reciprocal axes of the conventional cell."], "values": {"band_gap_eV": 7.58, "gap_type": "indirect", "valence_top_at": "zone-boundary point k = (0, 0.5, 0.5)", "conduction_bottom_at": "Γ", "least_direct_gap_eV": 7.67, "least_direct_gap_at": "Γ", "band_gap_with_spin_orbit_eV": 7.57}, "structure": {"cell": {"a": 6.012, "b": 6.895, "c": 7.399, "alpha": 63.9, "beta": 84.4, "gamma": 68.81}, "sites": [["Na", "2i", 0.2067, 0.1092, 0.0121], ["H", "2i", 0.1463, 0.6947, 0.3107], ["H", "2i", 0.2711, 0.6107, 0.1544], ["H", "2i", 0.4523, 0.1743, 0.6405], ["H", "2i", 0.4478, 0.929, 0.7257], ["Cl", "2i", 0.2218, 0.6451, 0.7242], ["O", "2i", 0.0303, 0.8432, 0.7263], ["O", "2i", 0.1612, 0.7465, 0.1664], ["O", "2i", 0.1542, 0.5675, 0.5929], ["O", "2i", 0.2816, 0.4581, 0.9269], ["O", "2i", 0.4335, 0.7068, 0.6528], ["O", "2i", 0.4529, 0.0439, 0.7661]], "relaxed_in": "r²SCAN+rVV10", "starting_structure": "a calculated one from the Materials Project"}, "ground_state": {"method": "r²SCAN+rVV10", "program": "dft", "energy_above_hull_meV_per_atom": 32, "band_gap_eV": 6.23, "magnetic_order": "none"}, "notes_on_the_results": {"notes": ["The gap with spin–orbit coupling is HSE06's, less the 0.01 eV that the coupling takes from the gap in r²SCAN on this structure."], "on_the_method": {"known_error": "In our tests on 19 crystals other than halides to which it gave over 6 eV, HSE06 missed the measured gap, mostly an edge of absorption, by 0.65 eV on average, and was usually too narrow."}}, "run_times": {"this_property": ["HSE06 single point with band energies (24 atoms, 3×3×3 k-mesh, bands at 7 k-points): 16 s on 16 vCPUs (AMD EPYC).", "r²SCAN single point (24 atoms, 48 k-points): 15 s on 4 vCPUs (AMD EPYC).", "r²SCAN single point (24 atoms, 150 k-points): 11 s on 16 vCPUs (AMD EPYC).", "r²SCAN single point with band energies, 2 runs (24 atoms, 48 k-points): 6 s (bands at 15 k-points) and 9 s (bands at 155 k-points) on 16 vCPUs (AMD EPYC).", "r²SCAN+SOC single point with band energies (24 atoms, 48 k-points, with a search for the band edges over many further k-points): 15 s on 16 vCPUs (AMD EPYC).", "Together these used 16 vCPU-minutes.", "Of these, the runs added for a study of the band edges with spin–orbit coupling (methods run: r²SCAN, r²SCAN+SOC) used 12 vCPU-minutes.", "A calculation may also rest on runs that weren't added for it."]}}